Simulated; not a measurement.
{"formula": "CsEuZnSe3", "space_group": "Cmcm", "property": "Bader charges", "method": {"name": "r²SCAN+rVV10, with Bader's analysis of the density", "program": "our DFT code", "known_error": "In our tests on over 100 crystals, our DFT code's and VASP's mean charges of an element differed by 0.01 e in the median, and by about 0.3 e at most, in perchlorates, where our DFT code's match a calculation with all the electrons."}, "notes": ["A Bader charge is not an oxidation state: in a salt it's usually smaller, and in an alloy it also counts how the atoms share the space.", "Our own script averages the atoms' charges, and gives any maximum of the density on a bond between two like atoms of a non-metal or metalloid to those atoms.", "Electrons between the atoms, as in an electride, count as an atom's unless the density has a maximum there.", "The remaining notes are on the crystal's structure and ground state.", "r²SCAN puts Eu's filled 4f levels too high, which narrows the gap of a compound of divalent Eu or closes it, and its volume can be 5% too small."], "caution": "The crystal's structure or ground state is in some doubt; see the notes after the results.", "structure": {"cell": {"a": 4.204, "b": 15.626, "c": 11.234}, "sites": [["Cs", "4c", 0, 0.261, 0.25], ["Eu", "4a", 0, 0, 0], ["Zn", "4c", 0, 0.5412, 0.25], ["Se", "4c", 0, 0.9476, 0.25], ["Se", "8f", 0, 0.3786, 0.5644]], "relaxed_in": "r²SCAN+rVV10", "starting_structure": "a calculated one, made by putting other elements into a structure from the Materials Project or the Crystallography Open Database and relaxing it with the learned potential PET-OMat"}, "values": {"mean_charges_e": {"Cs": 0.81, "Eu": 1.66, "Zn": 0.73, "Se": -1.07}, "mean_basin_volumes_Å3": {"Cs": 38.0, "Eu": 18.4, "Zn": 14.6, "Se": 37.8}}, "ground_state": {"method": "r²SCAN+rVV10", "program": "our DFT code", "energy_above_hull_meV_per_atom": 22, "magnetic_order": "antiferromagnetic", "kind_of_order_is_decided_in_this_method": false}, "notes_on_the_results": {"notes": ["The remaining notes are on the crystal's structure and ground state.", "The magnetic order is undecided, since the lowest states are too close to rank with confidence.", "r²SCAN+rVV10 can choose the wrong magnetic order in a metal."]}, "run_times": {"this_property": ["Our DFT code, r²SCAN+rVV10 single point with Bader charges (24 atoms, 144 k-points, spin-polarised): 3.6 min on 16 vCPUs (Intel Xeon)."]}}